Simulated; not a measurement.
{"formula": "CaLa4P5", "space_group": "Immm", "property": "Bader charges", "method": {"name": "r²SCAN+rVV10, with Bader's analysis of the density", "program": "our DFT code", "known_error": "In our tests on over 100 crystals, our DFT code's and VASP's mean charges of an element differed by 0.01 e in the median, and by about 0.3 e at most, in perchlorates, where our DFT code's match a calculation with all the electrons."}, "notes": ["Sites are numbered by element in the order of the structure's list, and are given only where an element's atoms differ by 0.05 e or more.", "A Bader charge is not an oxidation state: in a salt it's usually smaller, and in an alloy it also counts how the atoms share the space.", "Our own script averages the atoms' charges, and gives any maximum of the density on a bond between two like atoms of a non-metal or metalloid to those atoms.", "Electrons between the atoms, as in an electride, count as an atom's unless the density has a maximum there."], "values": {"mean_charges_e": {"Ca": 1.46, "La": 1.7, "P": -1.65}, "charges_of_unlike_sites_e": {"P1": -1.69, "P2": -1.66, "P3": -1.63}, "mean_basin_volumes_Å3": {"Ca": 14.4, "La": 22.2, "P": 33.8}}, "structure": {"cell": {"a": 4.266, "b": 6.005, "c": 21.256}, "sites": [["Ca", "2a", 0, 0, 0], ["La", "4i", 0, 0, 0.1982], ["La", "4i", 0, 0, 0.4024], ["P", "2d", 0.5, 0, 0.5], ["P", "4j", 0.5, 0, 0.1014], ["P", "4j", 0.5, 0, 0.3008]], "relaxed_in": "r²SCAN+rVV10", "starting_structure": "a calculated one from the Alexandria database"}, "ground_state": {"method": "r²SCAN+rVV10", "program": "our DFT code", "energy_above_hull_meV_per_atom": 84, "magnetic_order": "none"}, "run_times": {"this_property": ["Our DFT code, r²SCAN+rVV10 single point with Bader charges (10 atoms, 336 k-points): 12 s on 16 vCPUs (AMD EPYC)."]}}